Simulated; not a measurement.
{"formula": "LiVO2Cl2", "space_group": "P2_1", "property": "spin–orbit splittings at the band edges", "method": {"name": "r²SCAN with spin–orbit coupling", "program": "dft", "known_error": "In our tests on 11 semiconductors with no atom heavier than tellurium, r²SCAN's split-off energies were typically 5% under the measured ones (in Carrier and Wei, arXiv:cond-mat/0403409), while its gaps are usually too narrow, and its spin splittings have had only one test against measurement (Sakano et al., arXiv:1205.3005)."}, "notes": ["The bands, and so the gap, were made self-consistent with spin–orbit coupling, with no atom moved.", "Coordinates of k are in the reciprocal axes of the conventional cell.", "The remaining notes are on the crystal's structure and ground state.", "The gap in r²SCAN is typically 20 to 30% too narrow, by our tests."], "values": {"r²SCAN_gap_without_the_coupling_eV": 1.75, "r²SCAN_gap_with_the_coupling_eV": 1.74, "valence_top_at": "near k = (0.42, 0, 0.17)", "conduction_bottom_at": "zone-boundary point k = (0.5, 0, 0)", "valence_spin_splitting_meV": 5, "valence_spin_splitting_coefficient_α_eV_Å": "under 0.05", "conduction_spin_splitting_meV": 0, "conduction_spin_splitting_coefficient_α_eV_Å": "under 0.05"}, "structure": {"cell": {"a": 7.795, "b": 3.434, "c": 7.946, "beta": 112.96}, "sites": [["Li", "2a", 0.1519, 0, 0.2662], ["V", "2a", 0.3297, 0.0313, 0.7428], ["O", "2a", 0.2025, 0.0383, 0.5311], ["O", "2a", 0.3748, 0.5106, 0.8209], ["Cl", "2a", 0.0915, -0.0015, 0.8565], ["Cl", "2a", 0.3813, 0.4983, 0.278]], "relaxed_in": "r²SCAN", "starting_structure": "a calculated one from the Open Quantum Materials Database"}, "ground_state": {"method": "r²SCAN", "program": "dft", "energy_above_hull_meV_per_atom": 33, "magnetic_order": "none"}, "notes_on_the_results": {"notes": ["Without the coupling, neither edge is a threefold level that lies clear of the other bands, so no split-off energy is given.", "Spins at the valence edge: the band's two branches lie 4.9 meV apart. The edge lies 0.133 Å⁻¹ from the zone-boundary point k = (0.5, 0, 0), where time reversal makes them meet, and 2.1 meV higher than the band there. Near that point they have no splitting that is linear in k, or one with a coefficient under 0.05 eV Å. The fit gives about 0.025, which is too small to be resolved here.", "Spins at the conduction edge: the band's two branches lie within 1 meV of each other. Near the zone-boundary point k = (0.5, 0, 0) they have no splitting that is linear in k, or one with a coefficient under 0.05 eV Å. The fit gives about 0.006, which is too small to be resolved here."]}, "run_times": {"this_property": ["r²SCAN+SOC single point with band energies (12 atoms, 48 k-points, with a search for the band edges over many further k-points): 42 s on 16 vCPUs (Intel Xeon)."]}}